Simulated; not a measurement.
{"formula": "K2BaPaTe4", "space_group": "P2/m", "property": "Bader charges", "method": {"name": "r²SCAN+rVV10, with Bader's analysis of the density", "program": "our DFT code", "known_error": "In our tests on over 100 crystals, our DFT code's and VASP's mean charges of an element differed by 0.01 e in the median, and by about 0.3 e at most, in perchlorates, where our DFT code's match a calculation with all the electrons."}, "notes": ["A Bader charge is not an oxidation state: in a salt it's usually smaller, and in an alloy it also counts how the atoms share the space.", "Our own script averages the atoms' charges, and gives any maximum of the density on a bond between two like atoms of a non-metal or metalloid to those atoms.", "The values leave out spin–orbit coupling.", "The remaining notes are on the crystal's structure and ground state.", "Few compounds of Pa have been made, so a missing competing phase is likelier than usual.", "A partly filled 5f shell has several states in r²SCAN, and a calculation can end in one that is up to 0.1 eV per atom above the lowest, with another gap and another ranking of the magnetic orders.", "With moments on an open 5f shell, the gap in r²SCAN+rVV10 was typically one to two thirds of HSE06's in our tests, both without spin–orbit coupling, which may narrow them.", "With spin–orbit coupling a gap in r²SCAN+rVV10 is usually too narrow, so it needn't be nearer the real one than the gap without.", "r²SCAN+rVV10 can choose the wrong magnetic order, or give one to a crystal that really has none."], "caution": "The crystal's structure or ground state is in some doubt; see the notes after the results.", "structure": {"cell": {"a": 8.351, "b": 4.716, "c": 8.477, "beta": 108.39}, "sites": [["K", "1a", 0, 0, 0], ["K", "1e", 0.5, 0.5, 0], ["Ba", "1f", 0, 0.5, 0.5], ["Pa", "1g", 0.5, 0, 0.5], ["Te", "2m", 0.2738, 0, 0.7242], ["Te", "2n", 0.2857, 0.5, 0.2845]], "relaxed_in": "r²SCAN+rVV10", "starting_structure": "a calculated one from the Alexandria database"}, "values": {"mean_charges_e": {"K": 0.8, "Ba": 1.38, "Pa": 1.95, "Te": -1.23}, "mean_basin_volumes_Å3": {"K": 23.3, "Ba": 28.7, "Pa": 24.3, "Te": 54.3}}, "ground_state": {"method": "r²SCAN+rVV10", "program": "our DFT code", "energy_above_hull_meV_per_atom": 29, "magnetic_order": "antiferromagnetic"}, "notes_on_the_results": {"notes": ["The remaining notes are on the crystal's structure and ground state.", "The ground state's moments on protactinium are the spins alone, without the orbital moments that spin–orbit coupling brings. The real moments on protactinium, and their order, may be quite different, or they may vanish."]}, "run_times": {"this_property": ["Our DFT code, r²SCAN+rVV10 single point with Bader charges (16 atoms, 70 k-points, spin-polarised): 3.4 min on 16 vCPUs (Intel Xeon)."]}}